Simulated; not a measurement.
{"formula": "TiNb2Sn", "space_group": "P4_2/mmc", "property": "Bader charges", "method": {"name": "r²SCAN, with Bader's analysis of the density", "program": "our DFT code", "known_error": "In our tests on over 100 crystals, our DFT code's and VASP's mean charges of an element differed by 0.01 e in the median, and by about 0.3 e at most, in perchlorates, where our DFT code's match a calculation with all the electrons."}, "notes": ["A Bader charge is not an oxidation state: in a salt it's usually smaller, and in an alloy it also counts how the atoms share the space.", "Our own script averages the atoms' charges, and gives any maximum of the density on a bond between two like atoms of a non-metal or metalloid to those atoms.", "Electrons between the atoms, as in an electride, count as an atom's unless the density has a maximum there.", "The values leave out spin–orbit coupling.", "The remaining notes are on the crystal's structure and ground state.", "r²SCAN can give a metal moments that are too large, or that the real one lacks, and can choose the wrong order."], "structure": {"cell": {"a": 5.265, "c": 5.332}, "sites": [["Ti", "2e", 0, 0, 0.25], ["Nb", "4k", 0.2496, 0.5, 0.5], ["Sn", "2c", 0, 0.5, 0]], "relaxed_in": "r²SCAN", "starting_structure": "a calculated one from the Open Quantum Materials Database"}, "values": {"mean_charges_e": {"Ti": 0.86, "Nb": 0.18, "Sn": -1.22}, "mean_basin_volumes_Å3": {"Ti": 13.0, "Nb": 18.4, "Sn": 24.1}}, "ground_state": {"method": "r²SCAN", "program": "our DFT code", "energy_above_hull_meV_per_atom": 44, "magnetic_order": "ferromagnetic"}, "notes_on_the_results": {"notes": ["The remaining notes are on the crystal's structure and ground state.", "Another structure of this formula, one from OQMD in space group Ama2, lies 6 meV per atom below the crystal."]}, "run_times": {"this_property": ["Our DFT code, r²SCAN single point with Bader charges (8 atoms, 768 k-points, spin-polarised): 2.2 min on 4 vCPUs (AMD EPYC)."]}}